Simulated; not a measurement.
{"material": "amorphous Sn₅₁In₄₉ oxide", "family": "amorphous oxide semiconductors", "design": {"base": "Sn", "second": "In", "second_percent": 49, "third": null, "third_percent": 0, "fourth": null, "fourth_percent": 0}, "nominal_atomic_percent": {"In": 17.79, "O": 63.7, "Sn": 18.51}, "method": "One cell of this glass, which learned potentials quenched from the melt and DFT then relaxed. One cell's values scatter about the glass's. Springs kept the hot anions from pairing. So fast a quench leaves more disorder than a real glass has, and the composition may really crystallise or unmix. VASP then calculated the cells in r²SCAN+rVV10 at one k-point, without spin. A cell counts as relaxed if no force is over 0.15 eV/Å. A learned potential proposes how the ions follow a strain or a field, and directions in which it slides are pinned. That can leave one cell's modulus a fifth too high. The moduli are Voigt's averages, an upper bound. Neighbours are counted within 1.32 times the cation's usual distance to its three nearest anions, and their means are over the cations. The mean bond length averages each kind of bond's median. The formation energy is from the elements' crystals and molecules, whose runs had their own cutoff and k-meshes, with no correction. The electrons' responses are plain r²SCAN's. ε∞ is from our DFT code, by perturbation theory on a 3×3×3 mesh, with the cells as VASP had relaxed them. The ions' part of κ is VASP's, with Born charges from a finite field at one k-point. The spectrum is VASP's, of independent electrons on a 3×3×3 mesh, with the empty bands raised by HSE06's shift. Tauc's line is fitted where α is 30,000 to 200,000 per cm, and no gap is given where it ends well below the cells' lowest transitions. The index is at 633 nm, from our DFT code's ε∞, with that spectrum's dispersion.", "check_against_measurements": {"summary": "Against measurements on dense films and bulk glasses of oxides and oxynitrides, this method's mean error, and its root-mean-square error in a change, were: density 1% low and 5% (45 cases); Young's modulus 18% low and 21% (29 cases); index 1% high and 3% (34 cases); dielectric constant κ 3% low and 37% (76 cases); Tauc gap 13% low and 23% (31 cases, and 1 with no value). Over amorphous materials of all sorts, they were 1% high and 2% for 50 bond lengths, and 1% high and 13% for 53 coordination numbers. No formation energy or thermal conductivity was compared. Those cases had ε∞ from VASP's finite field at one k-point, so the index and κ with our DFT code's ε∞ haven't been compared with measurements.", "properties": {"density": {"bar": "met", "least_change_taken_as_resolved": "12%"}, "Young's modulus": {"bar": "missed, with an error in a change of 21% (23% among films), against a bar of 11% and 64% for predicting no change", "least_change_taken_as_resolved": "26%"}, "refractive index": {"bar": "missed, with an error in a change of 4.1% among films, against a bar of 3.5% and 19% for predicting no change", "least_change_taken_as_resolved": "7%"}, "dielectric constant κ": {"bar": "missed, with an error in a change of 37% (45% among films), against a bar of 15% and 90% for predicting no change", "least_change_taken_as_resolved": "57%"}, "mean bond length": {"bar": "missed, with an error in a change of 2.7% among films, against a bar of 2% and 22% for predicting no change", "least_change_taken_as_resolved": "4%"}, "mean coordination number": {"bar": "missed, with an error in a change of 13% (15% among films), against a bar of 10% and 69% for predicting no change", "least_change_taken_as_resolved": "17%"}}}, "atoms_in_the_cell": {"In": 18, "O": 65, "Sn": 19}, "density_g_per_cm3": 6.632, "youngs_modulus_gpa": 107.332, "mean_coordination": 5.703, "mean_bond_length_angstrom": 2.102, "formation_energy_ev_per_atom": -1.772, "static_dielectric_constant": 14.476, "refractive_index": 2.141, "bulk_modulus_gpa": 101.867, "shear_modulus_gpa": 40.521, "electronic_dielectric_constant": 4.328, "hse06_gap_between_levels_at_gamma_ev": 2.23, "failures": [], "structure_from_the_learned_potential": {"cubic_cell_side_angstrom": 11.066, "positions_angstrom": {"In": [[6.583, 0.145, 6.322], [7.351, 4.381, 6.159], [3.151, 9.72, 7.216], [7.176, 4.713, 0.821], [7.186, 2.042, 9.125], [6.173, 9.205, 8.855], [0.569, 9.776, 9.991], [9.243, 10.041, 8.089], [0.964, 7.161, 7.34], [2.744, 8.008, 4.315], [6.074, 8.159, 1.594], [3.137, 0.642, 4.149], [0.057, 10.035, 5.746], [8.825, 7.454, 5.63], [10.838, 8.24, 2.589], [2.115, 4.183, 8.581], [1.272, 1.359, 7.497], [5.652, 0.553, 1.172]], "O": [[2.841, 2.424, 10.67], [6.497, 3.25, 4.421], [7.441, 6.857, 0.594], [6.483, 4.087, 10.041], [2.366, 5.91, 0.431], [3.186, 2.365, 7.93], [0.468, 2.874, 8.792], [1.936, 5.289, 6.719], [0.526, 3.968, 0.549], [3.03, 9.865, 3.256], [4.283, 1.481, 2.599], [10.471, 6.335, 1.692], [9.91, 1.987, 3.93], [8.638, 3.022, 7.208], [4.073, 8.541, 5.748], [10.386, 10.143, 3.71], [4.543, 10.53, 8.495], [9.156, 9.423, 6.101], [6.432, 9.129, 6.661], [9.7, 4.907, 10.162], [8.604, 2.181, 10.542], [3.59, 3.158, 4.802], [4.134, 7.705, 0.85], [1.864, 7.675, 2.418], [1.505, 1.417, 2.894], [7.589, 0.608, 4.526], [4.608, 0.754, 5.668], [7.455, 11.033, 8.296], [0.939, 2.86, 5.946], [5.397, 5.079, 2.039], [6.288, 10.128, 2.425], [10.413, 0.759, 6.808], [7.03, 6.372, 5.484], [6.691, 9.454, 10.928], [3.755, 10.713, 0.435], [1.165, 5.993, 9.235], [4.928, 7.541, 3.311], [0.651, 9.96, 1.339], [8.636, 4.076, 2.24], [10.021, 6.547, 7.17], [9.643, 10.23, 10.188], [10.213, 7.489, 10.314], [5.213, 7.302, 9.251], [8.991, 8.951, 1.809], [10.127, 6.945, 4.131], [3.767, 5.167, 9.342], [8.76, 0.678, 2.064], [0.231, 1.513, 0.591], [0.173, 9.258, 7.954], [6.551, 2.509, 1.818], [1.947, 0.048, 9.015], [3.133, 3.942, 2.252], [9.208, 4.342, 4.995], [7.541, 8.476, 4.094], [1.981, 8.494, 10.702], [7.505, 5.605, 8.007], [5.28, 4.498, 6.936], [2.724, 7.938, 8.159], [1.991, 11.019, 5.966], [3.047, 5.892, 4.094], [5.561, 1.32, 10.313], [6.251, 2.039, 7.28], [8.149, 8.189, 8.939], [0.697, 4.294, 3.448], [1.119, 8.249, 5.538]], "Sn": [[3.681, 0.824, 9.798], [4.572, 2.628, 6.494], [10.006, 5.136, 3.286], [10.017, 2.6, 5.863], [1.907, 2.665, 1.317], [8.147, 10.167, 3.267], [10.364, 2.891, 10.397], [5.855, 7.945, 5.087], [8.015, 2.301, 3.236], [8.561, 8.642, 10.96], [1.952, 4.398, 4.946], [0.333, 5.922, 0.01], [4.973, 3.308, 3.006], [3.516, 6.039, 2.102], [2.668, 9.3, 1.37], [5.663, 5.372, 8.754], [3.219, 7.067, 9.924], [10.807, 0.549, 2.31], [9.097, 6.353, 8.895]]}}, "structure_relaxed_by_dft": {"cubic_cell_side_angstrom": 11.032, "positions_angstrom": {"In": [[6.567, 0.141, 6.299], [7.318, 4.345, 6.157], [3.147, 9.685, 7.196], [7.197, 4.684, 0.779], [7.167, 2.047, 9.085], [6.157, 9.186, 8.825], [0.561, 9.744, 9.968], [9.217, 10.041, 8.056], [0.963, 7.121, 7.335], [2.728, 7.969, 4.307], [6.075, 8.126, 1.584], [3.133, 0.655, 4.137], [0.06, 9.99, 5.729], [8.78, 7.423, 5.641], [10.803, 8.212, 2.593], [2.112, 4.144, 8.615], [1.262, 1.345, 7.477], [5.66, 0.537, 1.146]], "O": [[2.82, 2.461, 10.606], [6.482, 3.242, 4.387], [7.436, 6.837, 0.563], [6.446, 4.067, 9.989], [2.367, 5.887, 0.426], [3.195, 2.332, 7.922], [0.437, 2.862, 8.756], [1.934, 5.242, 6.727], [0.513, 3.966, 0.546], [3.011, 9.832, 3.261], [4.294, 1.46, 2.585], [10.423, 6.32, 1.691], [9.896, 1.975, 3.913], [8.655, 3.043, 7.246], [4.051, 8.462, 5.758], [10.348, 10.112, 3.704], [4.535, 10.512, 8.461], [9.116, 9.4, 6.074], [6.405, 9.093, 6.635], [9.622, 4.901, 10.164], [8.541, 2.205, 10.551], [3.58, 3.124, 4.773], [4.136, 7.693, 0.832], [1.859, 7.634, 2.405], [1.506, 1.411, 2.879], [7.571, 0.618, 4.513], [4.587, 0.728, 5.672], [7.42, 11.015, 8.275], [0.939, 2.826, 5.913], [5.406, 5.076, 2.012], [6.264, 10.093, 2.432], [10.36, 0.745, 6.801], [6.987, 6.328, 5.466], [6.667, 9.455, 10.899], [3.729, 10.705, 0.429], [1.128, 5.953, 9.207], [4.908, 7.513, 3.288], [0.647, 9.932, 1.341], [8.639, 4.051, 2.212], [9.989, 6.501, 7.153], [9.606, 10.235, 10.16], [10.198, 7.493, 10.287], [5.218, 7.29, 9.232], [8.961, 8.92, 1.807], [10.074, 6.921, 4.131], [3.756, 5.163, 9.32], [8.728, 0.67, 2.048], [0.217, 1.504, 0.575], [0.173, 9.218, 7.93], [6.543, 2.504, 1.785], [1.933, 0.05, 8.999], [3.139, 3.927, 2.221], [9.164, 4.31, 4.978], [7.506, 8.429, 4.071], [1.971, 8.465, 10.676], [7.474, 5.606, 7.977], [5.231, 4.5, 6.906], [2.719, 7.91, 8.152], [1.981, 10.978, 5.945], [3.058, 5.856, 4.089], [5.543, 1.336, 10.267], [6.285, 2.085, 7.2], [8.133, 8.185, 8.898], [0.71, 4.296, 3.429], [1.099, 8.194, 5.519]], "Sn": [[3.668, 0.844, 9.756], [4.558, 2.616, 6.471], [9.975, 5.118, 3.281], [9.98, 2.582, 5.858], [1.894, 2.666, 1.301], [8.125, 10.131, 3.271], [10.307, 2.892, 10.365], [5.825, 7.9, 5.07], [7.995, 2.295, 3.214], [8.542, 8.639, 10.92], [1.956, 4.375, 4.944], [0.333, 5.919, 0.023], [4.973, 3.296, 2.964], [3.519, 6.022, 2.094], [2.664, 9.281, 1.369], [5.636, 5.364, 8.716], [3.232, 7.061, 9.911], [10.774, 0.553, 2.304], [9.064, 6.342, 8.879]]}}, "run_times": ["r²SCAN response to a field in our DFT code, 4 runs (99 to 102 atoms): 29 to 30 s each on one H100."]}